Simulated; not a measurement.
{"formula": "AuF3", "space_group": "R-3c", "property": "relaxed structure and formation energy", "method": {"name": "r²SCAN", "program": "our DFT code", "known_error": "On oxides and halides in our tests, it missed measured formation enthalpies by 0.07 eV per atom and volumes by 1% on average. Its competing phases and elements may have used any of our builds. Put on one zero, their energies agreed within 0.13 meV per atom in nine of ten, but about one magnetic run in fifty ended in another state."}, "notes": ["A learned potential took the relaxation's first steps, and DFT finished it. No distortion of lower symmetry was looked for, except any that an order of spins or orbitals brings, so the crystal may be unstable against one.", "The values with spin–orbit coupling rest on a further run, with no atom moved and the spins started along c. All the others leave it out. In our tests on six compounds, our DFT code and VASP differed by 0.01 eV per atom on average in the coupling's effect on the formation energy.", "The hull is built from a list of measured and predicted phases of these elements, in the same method. Most of those were relaxed by a learned potential and then loosely by DFT, which in a few left the potential's cell as it was.", "In our tests the cohesive energies of 22 transition metals missed by 0.4 eV per atom on average, and a compound carries its elements' errors in proportion.", "The formation energy is relative to fcc Au and F₂ molecules.", "r²SCAN can choose the wrong magnetic order, or give one to a crystal that really has none."], "caution": "Some of these results are doubtful; see the notes after them.", "structure": {"cell": {"a": 5.75, "c": 14.425}, "sites": [["Au", "6b", 0, 0, 0], ["F", "18e", 0.4402, 0, 0.25]], "relaxed_in": "r²SCAN", "before_relaxation": {"source": "a calculated one from the Alexandria database", "space_group": "R-3c", "cell": {"a": 5.572, "c": 15.204}, "sites": [["Au", "6b", 0, 0, 0], ["F", "18e", 0.4093, 0, 0.25]]}}, "values": {"formation_energy_eV_per_atom": -1.037, "energy_above_hull_meV_per_atom": 115, "cohesive_energy_eV_per_atom": 2.55, "band_gap_eV": 0.24, "gap_is_direct": false, "least_direct_gap_eV": 0.78, "density_g_per_cm3": 6.13, "volume_Å3_per_atom": 17.21, "magnetic_order": "antiferromagnetic", "kind_of_order_is_decided_in_this_method": true, "net_moment_μB_per_formula_unit": 0.0, "formation_energy_with_spin_orbit_eV_per_atom": -1.069, "band_gap_with_spin_orbit_eV": 0.18, "dimensions_of_bonding": 3, "is_polar": false, "nearest_neighbours_Å": {"Au–F": 2.08}, "neighbours": {"Au": "6 F at 2.08 Å [AuF₆ octahedron]", "F": "2 Au at 2.08 Å (161° apart)"}, "lowest_mixture_of_other_formulas": [{"formula": "Au3F8", "space_group": "P2_1/c", "share_of_atoms": 0.786, "formation_energy_eV_per_atom": -1.132, "structure_is_from": "the Materials Project"}, {"formula": "AuF5", "space_group": "P2_1/c", "share_of_atoms": 0.214, "formation_energy_eV_per_atom": -0.942, "structure_is_by_analogy": true}], "energy_above_that_mixture_meV_per_atom": 54}, "measured": ["Measured on AuF3 (P6122): density 6.75 g/cm³ (293 K).", "Measured on AuF3 (P6122): formation enthalpy -365.4 kJ/mol (298 K).", "Measured on AuF3 (hexagonal, P6122): formation enthalpy -364 kJ/mol.", "Measured on AuF3 (P6122): formation enthalpy -360 kJ/mol, or -0.933 eV/atom (298 K)."], "notes_on_the_results": {"notes": ["Through its 6 F, Au shares corners with 6 Au (Au–F–Au 161°).", "The crystal lies 115 meV per atom above another structure of this formula, one from the Materials Project in space group P6_122. That structure has a formation energy of −1.152 eV per atom and 15.6 Å³ per atom, and is listed with 24 atoms in its primitive cell. On its own mesh of k-points, that structure's gap is 2.1 eV in r²SCAN.", "The AuF₅ in the mixture lies 9 meV per atom below a measured form, which is in space group Pnma (COD 1510145).", "The band gap is indirect, from the zone-boundary point k = (0.5, 0, 0.5) to a point near k = (0, 0.39, 0.8). The least direct gap lies at the zone-boundary point k = (0.5, 0, 0.5). Here k is in the reciprocal axes of the conventional cell.", "Without a U, the gap in r²SCAN of a compound with moments on an open d shell can be several times too narrow."]}, "run_times": {"relaxation_and_ground_state": ["The learned potential PET-MAD, first guess at the structure, which DFT may not use (8 atoms): 14 s on 4 vCPUs (AMD EPYC).", "Our DFT code, r²SCAN single point, 12 runs: from 6 s (8 atoms, 5×5×5 k-mesh, light settings) to 18 s (8 atoms, 7×7×7 k-mesh, spin-polarised) on 4 vCPUs (AMD EPYC), summing to 1.9 min.", "Our DFT code, r²SCAN single point, 5 runs (16 atoms, 64 k-points, spin-polarised, light settings): 7 to 11 s each on 16 vCPUs (AMD EPYC), summing to 41 s.", "Our DFT code, r²SCAN relaxation, 10 runs (8 atoms): from 5 s (7×7×7 k-mesh, 2 steps) to 20 s (7×7×7 k-mesh, spin-polarised, 8 steps) on 16 vCPUs (AMD EPYC), summing to 2.0 min.", "Our DFT code, r²SCAN single point with band energies, 5 runs (8 atoms, 7×7×7 k-mesh, spin-polarised): from 8 s (bands at 64 k-points) to 13 s (bands at 176 k-points) on 16 vCPUs (AMD EPYC), summing to 48 s.", "Our DFT code, r²SCAN single point with band energies (8 atoms, 108 k-points, bands at 10 k-points, spin-polarised): 15 s on 4 vCPUs (AMD EPYC).", "Our DFT code, r²SCAN+SOC single point with band energies (8 atoms, 108 k-points, bands at 10 k-points): 8 s on 16 vCPUs (AMD EPYC).", "Together these used 68 vCPU-minutes."]}}